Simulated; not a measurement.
{"material": "amorphous Si₈₇Ca₁₃ oxynitride with 14% N", "family": "silicate glasses and oxynitrides", "design": {"base": "Si", "second": "Ca", "second_percent": 13, "third": null, "third_percent": 0, "fourth": null, "fourth_percent": 0, "nitrogen": 14}, "nominal_atomic_percent": {"Ca": 4.73, "N": 8.9, "O": 54.7, "Si": 31.66}, "method": "One cell of this glass, which learned potentials quenched from the melt and DFT then relaxed. One cell's values scatter about the glass's. Springs kept the hot anions from pairing. So fast a quench leaves more disorder than a real glass has, and the composition may really crystallise or unmix. VASP then calculated the cells in r²SCAN+rVV10 at one k-point, without spin. A cell counts as relaxed if no force is over 0.15 eV/Å. A learned potential proposes how the ions follow a strain or a field, and directions in which it slides are pinned. That can leave one cell's modulus a fifth too high. The moduli are Voigt's averages, an upper bound. Neighbours are counted within 1.32 times the cation's usual distance to its three nearest anions, and their means are over the cations. The mean bond length averages each kind of bond's median. The formation energy is from the elements' crystals and molecules, whose runs had their own cutoff and k-meshes, with no correction. The electrons' responses are plain r²SCAN's. The spectrum is of independent electrons on a finer mesh, with the empty bands raised by HSE06's shift. Tauc's line is fitted where α is 30,000 to 200,000 per cm, and no gap is given where it ends well below the cells' lowest transitions. The index is at 633 nm, from ε∞ in a finite field, with that spectrum's dispersion.", "check_against_measurements": {"summary": "Against measurements on dense films and bulk glasses of oxides and oxynitrides, this method's mean error, and its root-mean-square error in a change, were: density 1% low and 5% (45 cases); Young's modulus 18% low and 21% (29 cases); index 1% high and 3% (34 cases); dielectric constant κ 3% low and 37% (76 cases); Tauc gap 13% low and 23% (31 cases, and 1 with no value). Over amorphous materials of all sorts, they were 1% high and 2% for 50 bond lengths, and 1% high and 13% for 53 coordination numbers. No formation energy or thermal conductivity was compared.", "properties": {"density": {"bar": "met", "least_change_taken_as_resolved": "12%"}, "Young's modulus": {"bar": "missed, with an error in a change of 21% (23% among films), against a bar of 11% and 64% for predicting no change", "least_change_taken_as_resolved": "26%"}, "refractive index": {"bar": "missed, with an error in a change of 4.1% among films, against a bar of 3.5% and 19% for predicting no change", "least_change_taken_as_resolved": "7%"}, "dielectric constant κ": {"bar": "missed, with an error in a change of 37% (45% among films), against a bar of 15% and 90% for predicting no change", "least_change_taken_as_resolved": "45%"}, "Tauc gap": {"bar": "missed, with an error in a change of 23%, against a bar of 9% and 39% for predicting no change", "least_change_taken_as_resolved": "26%"}, "mean bond length": {"bar": "missed, with an error in a change of 2.7% among films, against a bar of 2% and 22% for predicting no change", "least_change_taken_as_resolved": "4%"}, "mean coordination number": {"bar": "missed, with an error in a change of 13% (15% among films), against a bar of 10% and 69% for predicting no change", "least_change_taken_as_resolved": "17%"}}}, "atoms_in_the_cell": {"Ca": 5, "N": 8, "O": 55, "Si": 31}, "density_g_per_cm3": 2.69, "youngs_modulus_gpa": 109.264, "mean_coordination": 4.278, "mean_bond_length_angstrom": 1.784, "formation_energy_ev_per_atom": -2.746, "bulk_modulus_gpa": 79.432, "shear_modulus_gpa": 42.992, "failures": [], "structure_from_the_learned_potential": {"cubic_cell_side_angstrom": 10.847, "positions_angstrom": {"Ca": [[1.358, 7.168, 10.105], [10.156, 3.818, 10.514], [7.316, 9.827, 8.492], [10.665, 9.59, 4.194], [7.67, 7.977, 3.892]], "N": [[0.148, 7.905, 8.306], [3.898, 9.164, 10.39], [4.168, 5.342, 0.816], [6.95, 5.847, 10.518], [1.355, 9.214, 5.999], [9.747, 2.656, 1.869], [7.915, 4.925, 2.51], [10.62, 10.566, 1.954]], "O": [[5.166, 4.066, 9.537], [6.381, 10.414, 6.286], [7.747, 10.034, 2.072], [2.919, 2.965, 10.768], [1.157, 9.464, 10.634], [9.418, 8.827, 0.182], [9.784, 7.582, 3.354], [5.638, 5.966, 3.141], [4.712, 7.862, 1.725], [2.598, 0.588, 9.706], [10.591, 5.163, 2.645], [4.638, 2.023, 5.459], [6.508, 0.56, 3.81], [8.077, 1.527, 5.671], [4.041, 2.178, 8.1], [6.835, 4.84, 5.201], [6.489, 7.829, 5.71], [4.133, 8.977, 5.434], [9.336, 5.629, 8.898], [6.484, 8.897, 10.678], [9.44, 6.171, 0.771], [1.27, 1.637, 2.834], [8.235, 7.623, 8.362], [5.271, 10.375, 1.665], [6.87, 5.55, 7.803], [6.84, 1.581, 1.246], [3.541, 4.047, 4.36], [0.543, 7.748, 1.436], [6.201, 3.161, 7.294], [8.615, 3.811, 6.817], [8.387, 2.663, 10.065], [3.872, 1.711, 2.967], [2.172, 4.127, 2.209], [2.198, 2.471, 6.312], [6.155, 1.515, 9.473], [2.73, 10.752, 1.42], [10.033, 6.358, 6.339], [10.506, 2.06, 6.44], [3.29, 0.144, 6.645], [0.606, 4.4, 7.123], [9.396, 3.514, 4.406], [8.531, 9.91, 4.829], [1.066, 2.529, 8.746], [1.168, 5.105, 4.649], [5.261, 8.846, 7.905], [5.846, 3.296, 3.4], [3.029, 6.338, 3.136], [1.827, 6.634, 6.575], [4.615, 6.732, 9.392], [7.559, 7.642, 1.605], [0.624, 1.722, 0.222], [2.517, 10.532, 4.045], [1.455, 5.083, 10.713], [7.994, 10.783, 10.438], [2.706, 8.23, 8.31]], "Si": [[5.448, 2.739, 8.658], [3.581, 1.709, 6.635], [0.891, 2.828, 7.16], [9.17, 2.706, 5.78], [1.854, 1.971, 10.056], [7.422, 0.161, 5.116], [2.783, 9.903, 5.536], [2.596, 0.73, 2.811], [4.464, 2.758, 4.037], [0.674, 5.636, 6.092], [7.924, 9.248, 0.659], [10.81, 9.3, 0.93], [10.316, 6.686, 2.148], [1.433, 8.099, 7.225], [9.755, 6.947, 7.88], [7.761, 6.127, 9.012], [9.453, 3.954, 2.825], [0.006, 1.411, 1.77], [6.581, 0.327, 2.22], [5.106, 9.069, 0.74], [5.227, 5.485, 10.288], [7.852, 6.102, 1.165], [4.363, 6.372, 2.21], [2.39, 4.901, 3.615], [7.106, 4.364, 6.73], [2.595, 10.22, 10.754], [5.535, 8.937, 6.23], [2.651, 4.397, 0.678], [7.455, 1.508, 10.557], [6.587, 4.715, 3.589], [4.168, 8.239, 8.95]]}}, "structure_relaxed_by_dft": {"cubic_cell_side_angstrom": 10.839, "positions_angstrom": {"Ca": [[1.346, 7.16, 10.091], [10.15, 3.813, 10.518], [7.289, 9.846, 8.505], [10.673, 9.587, 4.192], [7.68, 7.989, 3.883]], "N": [[0.146, 7.906, 8.294], [3.899, 9.16, 10.373], [4.16, 5.34, 0.821], [6.942, 5.839, 10.521], [1.357, 9.205, 5.979], [9.736, 2.652, 1.872], [7.923, 4.929, 2.524], [10.613, 10.555, 1.956]], "O": [[5.16, 4.054, 9.536], [6.381, 10.405, 6.29], [7.738, 10.026, 2.078], [2.92, 2.959, 10.762], [1.154, 9.455, 10.617], [9.417, 8.812, 0.178], [9.792, 7.585, 3.345], [5.635, 5.96, 3.127], [4.704, 7.863, 1.729], [2.586, 0.586, 9.682], [10.598, 5.158, 2.638], [4.635, 2.012, 5.454], [6.49, 0.552, 3.816], [8.053, 1.549, 5.664], [4.039, 2.169, 8.095], [6.826, 4.847, 5.203], [6.507, 7.825, 5.694], [4.144, 8.963, 5.419], [9.324, 5.635, 8.898], [6.481, 8.889, 10.669], [9.438, 6.162, 0.771], [1.271, 1.635, 2.829], [8.218, 7.633, 8.357], [5.268, 10.372, 1.664], [6.854, 5.554, 7.805], [6.84, 1.59, 1.252], [3.55, 4.049, 4.353], [0.555, 7.739, 1.425], [6.201, 3.156, 7.295], [8.609, 3.825, 6.824], [8.385, 2.662, 10.049], [3.878, 1.718, 2.948], [2.172, 4.12, 2.209], [2.191, 2.46, 6.304], [6.155, 1.501, 9.469], [2.735, 10.743, 1.408], [10.011, 6.362, 6.33], [10.486, 2.053, 6.447], [3.291, 0.128, 6.643], [0.597, 4.398, 7.118], [9.402, 3.524, 4.415], [8.538, 9.921, 4.828], [1.057, 2.532, 8.742], [1.162, 5.088, 4.65], [5.265, 8.825, 7.897], [5.858, 3.289, 3.402], [3.015, 6.34, 3.136], [1.82, 6.629, 6.566], [4.617, 6.718, 9.38], [7.562, 7.641, 1.602], [0.62, 1.722, 0.225], [2.533, 10.527, 4.032], [1.451, 5.08, 10.707], [7.997, 10.773, 10.445], [2.7, 8.22, 8.3]], "Si": [[5.444, 2.729, 8.656], [3.576, 1.695, 6.63], [0.887, 2.826, 7.156], [9.158, 2.716, 5.786], [1.849, 1.97, 10.048], [7.415, 0.171, 5.12], [2.789, 9.886, 5.521], [2.602, 0.733, 2.799], [4.47, 2.753, 4.032], [0.661, 5.634, 6.086], [7.924, 9.236, 0.664], [10.804, 9.294, 0.927], [10.324, 6.679, 2.142], [1.425, 8.101, 7.212], [9.739, 6.954, 7.878], [7.746, 6.136, 9.012], [9.455, 3.951, 2.83], [0.002, 1.405, 1.772], [6.576, 0.331, 2.223], [5.1, 9.065, 0.738], [5.221, 5.474, 10.285], [7.849, 6.095, 1.174], [4.353, 6.371, 2.213], [2.385, 4.895, 3.617], [7.094, 4.37, 6.732], [2.593, 10.214, 10.734], [5.541, 8.923, 6.224], [2.651, 4.39, 0.68], [7.455, 1.506, 10.557], [6.587, 4.715, 3.592], [4.162, 8.224, 8.94]]}}, "run_times": ["melt and quench on the learned potential PET-MAD-S 1.6 (with VASP's single points, to correct its pressure), 6 runs (96 to 104 atoms): 3,801 to 4,262 s each on 4 vCPUs (Intel Xeon).", "r²SCAN+rVV10 relaxation in VASP, 6 runs (96 to 104 atoms): 430 to 1,670 s each on 16 vCPUs (AMD EPYC, Intel Xeon).", "r²SCAN response to a field in VASP, 4 runs (96 to 104 atoms): 866 to 1,873 s each on 16 vCPUs (AMD EPYC, Intel Xeon).", "r²SCAN+rVV10 force constants in VASP, 4 runs (96 to 104 atoms): 708 to 767 s each on 16 vCPUs (AMD EPYC).", "r²SCAN+rVV10 elastic constants in VASP, with no result: 693 s on 16 vCPUs (Intel Xeon).", "HSE06 levels in VASP, 4 runs (96 to 104 atoms): 164 to 200 s each on 16 vCPUs (AMD EPYC, Intel Xeon).", "r²SCAN optical spectrum in VASP, 4 runs (96 to 104 atoms): 373 to 726 s each on 16 vCPUs (AMD EPYC, Intel Xeon).", "r²SCAN response to a field in VASP (again, by damped steps, as the Born charges had missed their sum rule), 2 runs (96 to 102 atoms): 1,322 to 2,069 s each on 16 vCPUs (AMD EPYC, Intel Xeon).", "r²SCAN+rVV10 elastic constants in VASP, 5 runs (96 to 104 atoms): 736 to 1,494 s each on 16 vCPUs (AMD EPYC, Intel Xeon)."]}